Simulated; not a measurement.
{"formula": "B", "space_group": "R-3m", "property": "point defect", "of": {"defect": "Si on B's site", "site": ["B", "18h", 0.1371, 0.8629, 0.1424]}, "method": {"name": "HSE06 supercell at one k-point, with the atoms held where r²SCAN left them after a search in PBEsol, and corrected for its size", "program": "VASP 6.6.1, with our DFT code for the band gap and the permittivities, and pydefect 0.10.1 for the correction", "known_error": "Twenty donors' levels were 0.13 eV from measured ones on average, but the eight deeper than 0.1 eV were 0.3 off and the worst 1.2."}, "notes": ["Only the nearest neighbours are listed, so longer bonds may be left out.", "The remaining notes are on the crystal's structure and ground state.", "The gap in r²SCAN is typically 20 to 30% too narrow, by our tests."], "caution": "The crystal's structure or ground state is in some doubt; see the notes after the results.", "values": {"host_band_gap_eV": 2.1, "stable_charges": [1, 0, -1], "transition_levels": [{"charges": "+1/0", "above_valence_band_eV": 1.15, "below_conduction_band_eV": 0.95}, {"charges": "0/-1", "above_valence_band_eV": 1.68, "below_conduction_band_eV": 0.42}]}, "structure": {"cell": {"a": 4.899, "c": 12.514}, "sites": [["B", "18h", 0.1185, 0.8815, 0.3914], ["B", "18h", 0.1371, 0.8629, 0.1424]], "relaxed_in": "r²SCAN", "starting_structure": "a measured one from the Crystallography Open Database"}, "ground_state": {"method": "r²SCAN", "program": "our DFT code", "energy_above_hull_meV_per_atom": 0, "magnetic_order": "none"}, "notes_on_the_results": {"notes": ["Charges from +1 to −1 were calculated, in a supercell of 96 atoms whose images lie 9.8 Å apart. There, at one mean-value k-point, away from Γ, VASP relaxed ten defect structures with PBEsol, and then, with r²SCAN, the best at each charge that the defect held. A relaxation stops, often at its first step in the second functional, once it is predicted to gain under 4 meV more in the first or 8 meV in the second, and that gain is counted. One that runs out of steps may have up to 50 meV left. The size correction (after Kumagai and Oba) uses a static permittivity of 7.4 to 10.1 by axis. Of two sites it is on the one that is lowest at a charge of +1, by 0.62 eV in PBEsol. Its other charges were started only there, and on another site its levels may differ.", "VASP then ran HSE06 on three of the defect's structures and on the perfect cell, with the atoms held. Those are the states that were stable in r²SCAN or might become so, and the hybrid hasn't tested any other charge. The valence-band top is the perfect cell's highest level, moved by r²SCAN's step from its k-point to the true top, and the gap of 2.1 eV is HSE06's by our DFT code.", "As the Fermi level rises through the gap, the defect's charge goes from +1 to 0, then −1. (+1/0) lies 1.15 eV above the valence-band top and 0.95 eV below the conduction-band bottom. (0/−1) lies 1.68 eV above the valence-band top and 0.42 eV below the conduction-band bottom.", "Counting from the valence-band top, the study from r²SCAN's energies, in the same gap, has (+1/0) at 1.12 eV; (0/−1) at 1.69 eV.", "At a charge of +1, it has 7 B at 1.97 to 2.02 Å, where B had 7 B at 1.77 to 2.01 Å. At a charge of 0, with one unpaired electron and 49% of the atoms' spin on two B, it has 7 B at 1.94 to 2.05 Å, where B had 7 B at 1.77 to 2.01 Å, and lies 0.3 Å off the site. At a charge of −1, it has 7 B at 1.90 to 2.10 Å, where B had 7 B at 1.77 to 2.01 Å, and lies 0.4 Å off the site.", "The remaining notes are on the crystal's structure and ground state.", "Learned potentials relaxed some other structures of this formula and put them higher, and DFT didn't calculate them, so one may still be lower."]}, "run_times": {"this_property": ["Our DFT code, r²SCAN single point (12 atoms, 5×5×5 k-mesh): 3 s on 4 vCPUs (AMD EPYC).", "Our DFT code, HSE06 single point with band energies (12 atoms, 5×5×5 k-mesh, bands at 5 k-points): 15 s on 16 vCPUs (AMD EPYC).", "Our DFT code, r²SCAN single point with band energies (12 atoms, 6×6×6 k-mesh, bands at 4 k-points): 8 s on 4 vCPUs (Intel Xeon).", "Our DFT code, r²SCAN DFPT Γ-point phonons, permittivity and Born charges with their ground state (12 atoms, 6×6×6 k-mesh, 6×6×6 k-mesh for the density and further k-points of its own for the field's response): 7 s on 16 vCPUs (AMD EPYC).", "pydefect, finite-size charge corrections, 11 runs: 2 to 3 s each on 4 vCPUs, summing to 23 s.", "Its runs, timed or not, include those on the perfect crystal, and the semilocal search for the defect's structures."]}}